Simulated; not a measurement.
{"formula": "La2YSb3", "space_group": "P-3m1", "property": "electric field gradients and quadrupole couplings", "method": {"name": "r²SCAN+rVV10", "program": "dft", "known_error": "In our tests on 74 crystals, 83 quadrupole couplings of various elements lay typically 10% from the measured ones, and within 25% four times in five, though small ones can be far off."}, "notes": ["The gradients are for atoms at rest. Vzz is the tensor's principal value of largest size. A coupling is the size of eQVzz/h, for the isotope's tabulated quadrupole moment Q (Stone, IAEA, INDC(NDS)-0833, 2021). A site's number counts its element's sites in the structure's order.", "Spin–orbit coupling is left out, which can move the gradients at and beside Sb. In our tests it moved some heavy elements' by next to nothing, and Bi's in Bi₂Se₃ by over half."], "caution": "Some of these results are doubtful; see the notes after them.", "structure": {"cell": {"a": 4.539, "c": 11.104}, "sites": [["La", "2d", "1/3", "2/3", 0.3271], ["Y", "1a", 0, 0, 0], ["Sb", "1b", 0, 0, 0.5], ["Sb", "2d", "1/3", "2/3", 0.845]], "relaxed_in": "r²SCAN+rVV10", "starting_structure": "a calculated one from the Open Quantum Materials Database"}, "values": {"sites": {"La": {"Vzz_1e21_V_per_m2": 0.33, "asymmetry": 0.0, "isotope": "139La", "quadrupole_coupling_size_MHz": 1.63, "highest_NQR_line_MHz": 0.35}, "Y": {"Vzz_1e21_V_per_m2": -0.21, "asymmetry": 0.0}, "Sb1": {"Vzz_1e21_V_per_m2": 0.03}, "Sb2": {"Vzz_1e21_V_per_m2": -0.04}}}, "ground_state": {"method": "r²SCAN+rVV10", "program": "dft", "energy_above_hull_meV_per_atom": 6, "magnetic_order": "none"}, "notes_on_the_results": {"notes": ["At Sb1, a coarser mesh of k-points changes the gradient by 21%.", "At Sb2, a coarser mesh of k-points changes the gradient by 27%.", "By Löwdin's projections, Sb1's p orbital along the axis of Vzz holds 1.30 electrons, and the two across it 1.30 each on average; Sb2's p orbital along the axis of Vzz holds 1.32 electrons, and the two across it 1.33 each on average. These counts move charge from anions to cations, so they compare only between sites with like neighbours, and to about 0.03 electron. In our tests an imbalance of under 0.2 electron followed the gradient poorly.", "At La and Y, a coarser mesh of k-points may change the gradient by up to a quarter, or by 0.04 × 10²¹ V/m² where it is small.", "At Sb1 the asymmetry comes out as 0.00, with Vzz along c, and 121Sb's coupling and highest NQR line as 0.4 and 0.12 MHz. Only Vzz is given as a value, and it shows only that the gradient is near zero, since in a metal so small a one may be mostly the k-mesh's noise.", "At Sb2 the asymmetry comes out as 0.00, with Vzz along c, and 121Sb's coupling and highest NQR line as 0.511 and 0.153 MHz. Only Vzz is given as a value, and it shows only that the gradient is near zero, since in a metal so small a one may be mostly the k-mesh's noise."]}, "run_times": {"this_property": ["r²SCAN+rVV10 single point with electric field gradients, 2 runs (6 atoms): 9 s (1,125 k-points) and 12 s (1,944 k-points) on 16 vCPUs (AMD EPYC).", "r²SCAN+rVV10 single point (6 atoms, 605 k-points): 22 s on 4 vCPUs (AMD EPYC).", "Together these used 7.1 vCPU-minutes."]}}